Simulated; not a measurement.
{"step": "Ti(CH3)2Cp2* + H* → Ti(CH3)2(Cp)* + CpH*", "abbreviations": {"CpH": "cyclopentadiene, C5H6", "Cp": "cyclopentadienyl, C5H5"}, "face": "TiN(100)", "about": "Part of a network of reactions for the thermal atomic layer deposition of TiN on itself. The slab was cut from the crystal at rev-vdW-DF2's lattice (a = 4.230 Å), and is 6.4 Å thick, with its lowest 50% of atoms held and N and Ti outermost. In rev-vdW-DF2 it had the lowest surface energy of 6 endings with the film's own formula, of 6 low-index faces that aren't polar, each in its smallest cell. In rev-vdW-DF2's tests of this slab with Cl, CO and an adatom, a finer k-mesh than the energies' moved an energy of adsorption by up to 0.03 eV (1.4%), a wider cell (where the site was the same) by 0.010 eV (0.5%), and more held layers by 0.12 eV (6.2%), where the percentages are of those energies' mean size. Its low work function can bring the program's warning of density in the vacuum, but 7.5 Å more vacuum moved the energies of NH₃, NH₂ and Br by under 0.001 eV (0.1% of their binding). Vibrations are taken on a rigid slab, so by the reduced mass the stretch of a bond to one of its N, other than H's, can be a quarter or more too low.", "method": "Plane-wave PAW DFT in our DFT code. rev-vdW-DF2 made the structures and vibrations, from starts that learned potentials proposed, and r²SCAN+rVV10, optB88-vdW and RPBE are single points on those structures. optB88-vdW is close kin to rev-vdW-DF2, so their agreement shows little, and RPBE has no dispersion, so it binds large fragments too weakly. A star marks what is adsorbed. Each fragment is alone in its cell on a clean face, where a film that grows is crowded and rough. Energies are electronic, with no zero-point energy unless they say so. The slab is Ti60N60, with its lowest 60 atoms held, in a cell of 1.34 nm² by 27.5 Å, with a dipole correction. Its k-mesh is 2×2 shifted for structures and 2×2 shifted for energies, which are extrapolated from a Gaussian smearing of 0.2 eV. Each energy had a search for lower electronic states. rev-vdW-DF2's also tested for a magnet, and the other methods have spin only where it found one. Wavenumbers are with the slab held still, so by the reduced mass the stretch of a bond to one of its atoms is too low, by up to about half where that atom is much the lighter. Reactants and products are each at their lowest found, and apart, from runs that aren't among those timed here. For a metal complex that any cycle doses, a whole silane, H2, O2, O3 and N2O, that is only among the forms in which it lands from the gas. Atoms count as bonded within 1.22 times the sum of their covalent radii plus 0.1 Å, and hollows of different stacking aren't told apart.", "search": "The learned potential PET-MAD began 64 scans, and refined the lowest. Another learned potential climbed from 32 copies of the lowest tops. DFT tried 2 of the lowest paths, and a lower one may exist. Moves between sites and conformers are taken to be faster than the step. One calculator jumped between all these structures, which is the likely cause of any warning on its trajectory's energy.", "known_errors": ["Against 15 barriers of small molecules on Ru, Rh, Ir and NiAl, derived from measurements (three are those of functionals that match molecular beams, one of them RPBE), the mean absolute error was 0.41 eV (46% of the mean size) in rev-vdW-DF2, 0.50 (55%) in r²SCAN+rVV10, 0.35 (39%) in optB88-vdW and 0.16 (18%) in RPBE. On average rev-vdW-DF2 put the 7 from the gas 0.56 eV (77%) too low, the 5 splittings on the surface 0.29 eV (31%) too low and the 3 recombinations 0.28 eV (22%) too high. In rev-vdW-DF2, 29 differences between them of over 0.2 eV (0.87 on average) were 58% off, and 86% had the right sign. So rev-vdW-DF2 missed our pass mark (0.2 eV and 25%, with differences under 50% off and 85% right in sign). RPBE met it. Trends between faces are barely tested. No measured case had a halogen, a precursor or a large ligand, or was on Mo or a silicide.", "In all 26 whole reactions that were checked against tabulated enthalpies (of metal halides, carbonyls and RuO₄), all four methods put the way from the gaseous precursor to the film too far uphill, by a mean 1.6 to 1.9 eV a molecule (47% to 57% of the mean size). Their spread doesn't show this error, and how it's shared among the steps is unknown.", "A random 162 steps were searched again on PET-MAD alone, about three times as hard and from another seed. In rev-vdW-DF2 its top was over 0.1 eV lower (about 14% of a typical barrier) in 24, and that much higher in 11. Only 10 of the lower ones were converged saddles that lead to the products, and those were at most 0.5 eV lower.", "As a test of the program alone, VASP made r²SCAN+rVV10 single points on the same structures for 1099 steps of smaller fragments without spin. Its barriers differed from our DFT code's by a mean 0.004 eV (0.6% of their mean size), and by at most 0.03."], "outcome": "On the lowest proposed path DFT couldn't converge this step's saddle, so the barrier is only an estimate, which may be too high or too low. The top is no stationary point: DFT relaxed it with its reacting coordinates held where PET-MAD's path was highest, and with springs on any other bond within the adsorbate that was about to part. Its distances from the slab were held too, as a first relaxation slid away from that point or was otherwise unsound. ", "reaction_energy_eV": {"rev-vdW-DF2": -0.88, "r²SCAN+rVV10": -0.81, "optB88-vdW": -0.82, "RPBE": 0.05, "range": "0.93 eV, 145% of their mean size (0.07 eV without RPBE)", "signs": "differ, but only by RPBE's"}, "in_rev-vdW-DF2": {"apart": {"Ti(CH3)2Cp2*": "no bond to the slab", "H*": "H to 1 Ti", "Ti(CH3)2(Cp)*": "Ti to 1 N and 4 Ti; C to 1 Ti (×2); H to 1 Ti (×2)", "CpH*": "no bond to the slab"}, "at_the_top": {"bonds_to_the_slab_Å": {"C2–Ti(s)": [2.66], "C6–Ti(s)": [2.52], "H30–N(s)": [1.05]}, "own_bonds_Å": {"Ti1–C2": 2.26, "Ti1–C6": 2.18, "Ti1–C10": 2.42, "Ti1–C12": 2.37, "C10–C12": 1.42, "Ti1–C14": 2.35, "C12–C14": 1.42, "Ti1–C16": 2.36, "C14–C16": 1.42, "Ti1–C18": 2.42, "C10–C18": 1.42, "C16–C18": 1.41, "C20–C22": 1.42, "C22–C24": 1.4, "Ti1–C26": 2.67, "C24–C26": 1.42, "C20–C28": 1.42, "C26–C28": 1.43}, "bader_charge_e": -0.32, "bader_charges_e": {"Ti1": 1.6, "C2": -0.53, "C6": -0.5, "C10": -0.21, "C12": -0.13, "C14": -0.15, "C16": -0.14, "C18": -0.11, "C20": -0.15, "C22": -0.08, "C24": -0.04, "C26": -0.2, "C28": -0.15}, "work_function_eV": {"clean": 3.18, "with_it": 3.48}, "d_band_centre_of_the_bonded_atoms_when_clean_eV": 0.79, "moment_of_the_cell_μB": 0.82, "largest_move_of_a_slab_atom_Å": 0.14, "wavenumbers_cm-1": "71i 26 38 54 68 75 84 97 111 132 167 171 198 223 249 272 275 282 302 320 354 385 391 423 473 571 588 595 596 598 598 654 667 696 737 746 793 795 804 805 816 829 832 849 885 892 897 973 996 1007 1012 1024 1048 1054 1058 1112 1119 1123 1132 1218 1250 1328 1343 1357 1367 1371 1378 1405 1410 1422 1428 1430 1447 2802 2839 2858 2964 2966 2992 2998 3022 3080 3088 3101 3106 3120 3121 3132 3143 3148"}}, "notes": ["Ti(CH3)2Cp2* is taken as it lands from the gas, with no full bond from its Ti to the slab. A form with one may be much lower, and may be the one in which it lands on another face.", "Whatever has over nine atoms other than H is in a wider cell than the rest. Each energy is taken against its own cell's clean slab."], "run_times": ["a search for a fragment's poses with the learned potential PET-MAD (149 atoms): 973 s on 16 vCPUs (AMD EPYC).", "a search for a step's saddles with the learned potential PET-MAD (150 atoms): 8,303 s on 16 vCPUs (Intel Xeon).", "rev-vdW-DF2 search for a saddle and its ends in our DFT code, with the learned potential PET-MAD choosing the steps (150 atoms): 38,192 s on 16 vCPUs (Intel Xeon).", "rev-vdW-DF2 relaxation of a slab in our DFT code (120 atoms): 53 s on 16 vCPUs (AMD EPYC).", "rev-vdW-DF2 single point on a slab in our DFT code, with a search for lower electronic states, 3 runs (120 to 150 atoms): 42 to 694 s each on 16 vCPUs (AMD EPYC).", "r²SCAN+rVV10 single point on a slab in our DFT code, with a search for lower electronic states, 2 runs (120 to 150 atoms): 413 to 626 s each on 16 vCPUs (AMD EPYC, Intel Xeon).", "optB88-vdW single point on a slab in our DFT code, with a search for lower electronic states, 2 runs (120 to 150 atoms): 58 to 801 s each on 16 vCPUs (AMD EPYC, Intel Xeon).", "RPBE single point on a slab in our DFT code, with a search for lower electronic states, 2 runs (120 to 150 atoms): 42 to 612 s each on 16 vCPUs (AMD EPYC, Intel Xeon).", "searches for saddles and their ends with a learned potential, and not DFT (150 atoms): 19 s on one shared H100.", "rev-vdW-DF2 relaxation of a held top in our DFT code, with the learned potential PET-MAD choosing the steps (150 atoms): 271 s on 16 vCPUs (AMD EPYC).", "rev-vdW-DF2 force constants of an adsorbate by finite differences in our DFT code, 5 runs (150 atoms): 1,433 to 3,391 s each on 16 vCPUs (AMD EPYC, Intel Xeon)."]}